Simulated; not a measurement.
{"formula": "Y3Sc2Al3O12", "space_group": "Ia-3d", "property": "infrared spectrum", "method": {"name": "r²SCAN, from the harmonic vibrations at Γ and the Born charges", "program": "dft", "known_error": "In our tests of r²SCAN on 200 measured infrared and Raman lines of 41 crystals, half of the frequencies were within 1.6% and nine in ten within 7%, soft ones worst, but no intensity was compared with a measurement."}, "notes": ["By symmetry, the optical modes are 3A1g + 8Eg + 14T2g, seen in Raman spectra alone; 17T1u, seen in infrared spectra alone; and 5A1u + 5A2g + 5A2u + 10Eu + 14T1g + 16T2u, seen in neither.", "Only a few kinds of bond are examined in naming a mode's motion, so it may also stretch others.", "The lines are at their harmonic, transverse frequencies. Stability away from Γ wasn't calculated. Intensities are areas, averaged over directions and for a mole of the formula as it's written. A relative one has the largest as 100, and is null where symmetry forbids the line. Only the main shares of the kinetic energy are given.", "The remaining notes are on the crystal's structure and ground state.", "The gap in r²SCAN is typically 20 to 30% too narrow, by our tests."], "caution": "Some of these results are doubtful; see the notes after them.", "structure": {"cell": {"a": 12.333}, "sites": [["Y", "24c", 0.125, 0, 0.25], ["Sc", "16a", 0, 0, 0], ["Al", "24d", 0.375, 0, 0.25], ["O", "96h", 0.0315, 0.0568, 0.6568]], "relaxed_in": "r²SCAN", "starting_structure": "a calculated one from the Materials Project"}, "values": {"infrared_active_lines": 17, "strongest_line_cm-1": 659, "its_intensity_km_per_mol": 3146, "total_intensity_km_per_mol": 16868, "highest_polar_longitudinal_frequency_cm-1": 827, "lines": [{"frequency_cm-1": 105, "symmetry": "T1u", "relative_intensity": 2, "raman_active": false, "kinetic_energy": "Y 74%, Sc 15%"}, {"frequency_cm-1": 113, "symmetry": "T2u", "relative_intensity": null, "raman_active": false, "kinetic_energy": "Y 77%"}, {"frequency_cm-1": 138, "symmetry": "T2g", "relative_intensity": null, "raman_active": true, "kinetic_energy": "Y 94%"}, {"frequency_cm-1": 139, "symmetry": "T1g", "relative_intensity": null, "raman_active": false, "kinetic_energy": "Y 95%"}, {"frequency_cm-1": 140, "symmetry": "T1u", "relative_intensity": 9, "raman_active": false, "kinetic_energy": "O 36%, Sc 23%, Y 22%"}, {"frequency_cm-1": 142, "symmetry": "T1g", "relative_intensity": null, "raman_active": false, "kinetic_energy": "Y 92%"}, {"frequency_cm-1": 147, "symmetry": "A2u", "relative_intensity": null, "raman_active": false, "kinetic_energy": "Y 53%, O 28%, Sc 18%"}, {"frequency_cm-1": 153, "symmetry": "Eg", "relative_intensity": null, "raman_active": true, "kinetic_energy": "Y 72%, O 15%"}, {"frequency_cm-1": 154, "symmetry": "A2g", "relative_intensity": null, "raman_active": false, "kinetic_energy": "Y 74%, O 16%"}, {"frequency_cm-1": 156, "symmetry": "T2u", "relative_intensity": null, "raman_active": false, "kinetic_energy": "Y 62%, Sc 27%"}, {"frequency_cm-1": 158, "symmetry": "T1u", "relative_intensity": 3, "raman_active": false, "kinetic_energy": "Y 72%"}, {"frequency_cm-1": 182, "symmetry": "Eu", "relative_intensity": null, "raman_active": false, "kinetic_energy": "Y 53%, Sc 30%"}, {"frequency_cm-1": 183, "symmetry": "T1u", "relative_intensity": 22, "raman_active": false, "kinetic_energy": "Y 35%, O 29%, Sc 19%"}, {"frequency_cm-1": 186, "symmetry": "T2u", "relative_intensity": null, "raman_active": false, "kinetic_energy": "Sc 31%, O 27%, Al 24%"}, {"frequency_cm-1": 205, "symmetry": "T2g", "relative_intensity": null, "raman_active": true, "kinetic_energy": "Y 66%, O 29%"}, {"frequency_cm-1": 210, "symmetry": "Eu", "relative_intensity": null, "raman_active": false, "kinetic_energy": "Sc 42%, O 27%, Y 21%"}, {"frequency_cm-1": 215, "symmetry": "T1g", "relative_intensity": null, "raman_active": false, "kinetic_energy": "Y 64%, O 22%"}, {"frequency_cm-1": 222, "symmetry": "T2g", "relative_intensity": null, "raman_active": true, "kinetic_energy": "O 47%, Y 27%, Al 26%", "motion": "shifts AlO₄ groups"}, {"frequency_cm-1": 227, "symmetry": "T2u", "relative_intensity": null, "raman_active": false, "kinetic_energy": "Sc 31%, O 27%, Al 26%"}, {"frequency_cm-1": 240, "symmetry": "T1g", "relative_intensity": null, "raman_active": false, "kinetic_energy": "O 46%, Y 30%, Al 24%", "motion": "shifts AlO₄ groups"}, {"frequency_cm-1": 243, "symmetry": "A2u", "relative_intensity": null, "raman_active": false, "kinetic_energy": "O 59%, Y 38%", "motion": "turns AlO₄ groups"}, {"frequency_cm-1": 246, "symmetry": "T2g", "relative_intensity": null, "raman_active": true, "kinetic_energy": "O 64%, Al 30%", "motion": "shifts AlO₄ groups"}, {"frequency_cm-1": 252, "symmetry": "T2u", "relative_intensity": null, "raman_active": false, "kinetic_energy": "O 72%"}, {"frequency_cm-1": 257, "symmetry": "T1u", "relative_intensity": 2, "raman_active": false, "kinetic_energy": "O 47%, Sc 21%, Al 20%"}, {"frequency_cm-1": 259, "symmetry": "T1g", "relative_intensity": null, "raman_active": false, "kinetic_energy": "O 58%, Al 36%", "motion": "shifts AlO₄ groups"}, {"frequency_cm-1": 271, "symmetry": "T1u", "relative_intensity": 35, "raman_active": false, "kinetic_energy": "O 52%, Sc 22%, Y 19%"}, {"frequency_cm-1": 272, "symmetry": "Eu", "relative_intensity": null, "raman_active": false, "kinetic_energy": "Sc 50%, O 30%, Y 18%"}, {"frequency_cm-1": 279, "symmetry": "A1u", "relative_intensity": null, "raman_active": false, "kinetic_energy": "Sc 71%, O 28%"}, {"frequency_cm-1": 283, "symmetry": "T2u", "relative_intensity": null, "raman_active": false, "kinetic_energy": "O 45%, Sc 40%"}, {"frequency_cm-1": 295, "symmetry": "A2g", "relative_intensity": null, "raman_active": false, "kinetic_energy": "O 72%, Y 20%", "motion": "shifts AlO₄ groups"}, {"frequency_cm-1": 302, "symmetry": "T2g", "relative_intensity": null, "raman_active": true, "kinetic_energy": "O 73%, Al 24%"}, {"frequency_cm-1": 307, "symmetry": "T1g", "relative_intensity": null, "raman_active": false, "kinetic_energy": "O 96%", "motion": "turns AlO₄ groups"}, {"frequency_cm-1": 308, "symmetry": "T1u", "relative_intensity": 6, "raman_active": false, "kinetic_energy": "O 81%", "motion": "turns AlO₄ groups"}, {"frequency_cm-1": 310, "symmetry": "T1u", "relative_intensity": 85, "raman_active": false, "kinetic_energy": "O 62%, Sc 29%"}, {"frequency_cm-1": 312, "symmetry": "T2u", "relative_intensity": null, "raman_active": false, "kinetic_energy": "O 58%, Sc 26%"}, {"frequency_cm-1": 313, "symmetry": "Eg", "relative_intensity": null, "raman_active": true, "kinetic_energy": "O 75%, Y 17%"}, {"frequency_cm-1": 313, "symmetry": "Eu", "relative_intensity": null, "raman_active": false, "kinetic_energy": "O 75%"}, {"frequency_cm-1": 319, "symmetry": "T1g", "relative_intensity": null, "raman_active": false, "kinetic_energy": "O 81%, Al 17%", "motion": "turns AlO₄ groups"}, {"frequency_cm-1": 332, "symmetry": "T1u", "relative_intensity": 0, "raman_active": false, "kinetic_energy": "O 47%, Sc 39%"}, {"frequency_cm-1": 336, "symmetry": "T2u", "relative_intensity": null, "raman_active": false, "kinetic_energy": "O 64%, Sc 28%"}, {"frequency_cm-1": 336, "symmetry": "T2g", "relative_intensity": null, "raman_active": true, "kinetic_energy": "O 57%, Al 43%", "motion": "shifts AlO₄ groups"}, {"frequency_cm-1": 338, "symmetry": "Eg", "relative_intensity": null, "raman_active": true, "kinetic_energy": "O 83%"}, {"frequency_cm-1": 348, "symmetry": "T1g", "relative_intensity": null, "raman_active": false, "kinetic_energy": "O 89%"}, {"frequency_cm-1": 351, "symmetry": "A2u", "relative_intensity": null, "raman_active": false, "kinetic_energy": "O 80%", "motion": "bends AlO₄ groups"}, {"frequency_cm-1": 351, "symmetry": "Eu", "relative_intensity": null, "raman_active": false, "kinetic_energy": "O 73%, Sc 27%"}, {"frequency_cm-1": 352, "symmetry": "T1u", "relative_intensity": 93, "raman_active": false, "kinetic_energy": "O 44%, Sc 41%"}, {"frequency_cm-1": 355, "symmetry": "A1u", "relative_intensity": null, "raman_active": false, "kinetic_energy": "O 55%, Al 45%", "motion": "shifts AlO₄ groups"}, {"frequency_cm-1": 361, "symmetry": "Eg", "relative_intensity": null, "raman_active": true, "kinetic_energy": "O 100%", "motion": "bends AlO₄ groups"}, {"frequency_cm-1": 376, "symmetry": "A1g", "relative_intensity": null, "raman_active": true, "kinetic_energy": "O 100%"}, {"frequency_cm-1": 379, "symmetry": "A2u", "relative_intensity": null, "raman_active": false, "kinetic_energy": "Sc 64%, O 34%", "motion": "stretches Sc–O"}, {"frequency_cm-1": 380, "symmetry": "T2u", "relative_intensity": null, "raman_active": false, "kinetic_energy": "O 67%, Sc 18%, Al 15%"}, {"frequency_cm-1": 400, "symmetry": "T1u", "relative_intensity": 20, "raman_active": false, "kinetic_energy": "O 77%, Al 18%", "motion": "bends AlO₄ groups"}, {"frequency_cm-1": 404, "symmetry": "T2g", "relative_intensity": null, "raman_active": true, "kinetic_energy": "O 96%", "motion": "turns AlO₄ groups"}, {"frequency_cm-1": 406, "symmetry": "A2g", "relative_intensity": null, "raman_active": false, "kinetic_energy": "O 83%", "motion": "bends AlO₄ groups"}, {"frequency_cm-1": 409, "symmetry": "A1u", "relative_intensity": null, "raman_active": false, "kinetic_energy": "O 81%", "motion": "bends AlO₄ groups"}, {"frequency_cm-1": 411, "symmetry": "Eu", "relative_intensity": null, "raman_active": false, "kinetic_energy": "O 67%, Sc 20%", "motion": "stretches Sc–O"}, {"frequency_cm-1": 414, "symmetry": "T2u", "relative_intensity": null, "raman_active": false, "kinetic_energy": "O 56%, Sc 37%", "motion": "stretches Sc–O"}, {"frequency_cm-1": 422, "symmetry": "T1g", "relative_intensity": null, "raman_active": false, "kinetic_energy": "O 75%, Al 25%", "motion": "bends AlO₄ groups"}, {"frequency_cm-1": 426, "symmetry": "T1u", "relative_intensity": 19, "raman_active": false, "kinetic_energy": "O 68%, Sc 20%", "motion": "stretches Sc–O"}, {"frequency_cm-1": 435, "symmetry": "T2g", "relative_intensity": null, "raman_active": true, "kinetic_energy": "O 78%, Al 21%", "motion": "bends AlO₄ groups"}, {"frequency_cm-1": 440, "symmetry": "T1g", "relative_intensity": null, "raman_active": false, "kinetic_energy": "O 98%", "motion": "bends AlO₄ groups"}, {"frequency_cm-1": 444, "symmetry": "T2g", "relative_intensity": null, "raman_active": true, "kinetic_energy": "O 83%, Al 17%", "motion": "bends AlO₄ groups"}, {"frequency_cm-1": 461, "symmetry": "T1u", "relative_intensity": 39, "raman_active": false, "kinetic_energy": "O 51%, Sc 25%, Al 21%", "motion": "bends AlO₄ groups"}, {"frequency_cm-1": 467, "symmetry": "T2u", "relative_intensity": null, "raman_active": false, "kinetic_energy": "O 92%", "motion": "bends AlO₄ groups"}, {"frequency_cm-1": 472, "symmetry": "Eu", "relative_intensity": null, "raman_active": false, "kinetic_energy": "O 94%", "motion": "bends AlO₄ groups"}, {"frequency_cm-1": 495, "symmetry": "Eg", "relative_intensity": null, "raman_active": true, "kinetic_energy": "O 95%", "motion": "bends AlO₄ groups"}, {"frequency_cm-1": 498, "symmetry": "A2g", "relative_intensity": null, "raman_active": false, "kinetic_energy": "O 62%, Al 38%", "motion": "bends AlO₄ groups"}, {"frequency_cm-1": 513, "symmetry": "T1g", "relative_intensity": null, "raman_active": false, "kinetic_energy": "O 89%", "motion": "bends AlO₄ groups"}, {"frequency_cm-1": 522, "symmetry": "T2u", "relative_intensity": null, "raman_active": false, "kinetic_energy": "O 75%", "motion": "bends AlO₄ groups"}, {"frequency_cm-1": 529, "symmetry": "Eg", "relative_intensity": null, "raman_active": true, "kinetic_energy": "O 76%, Al 22%", "motion": "bends AlO₄ groups"}, {"frequency_cm-1": 529, "symmetry": "T2g", "relative_intensity": null, "raman_active": true, "kinetic_energy": "O 96%", "motion": "bends AlO₄ groups"}, {"frequency_cm-1": 536, "symmetry": "T2u", "relative_intensity": null, "raman_active": false, "kinetic_energy": "O 83%", "motion": "bends AlO₄ groups"}, {"frequency_cm-1": 536, "symmetry": "A1g", "relative_intensity": null, "raman_active": true, "kinetic_energy": "O 100%"}, {"frequency_cm-1": 543, "symmetry": "T1u", "relative_intensity": 0, "raman_active": false, "kinetic_energy": "O 70%, Al 18%", "motion": "bends AlO₄ groups"}, {"frequency_cm-1": 569, "symmetry": "Eu", "relative_intensity": null, "raman_active": false, "kinetic_energy": "O 76%", "motion": "bends AlO₄ groups"}, {"frequency_cm-1": 580, "symmetry": "T2g", "relative_intensity": null, "raman_active": true, "kinetic_energy": "O 83%, Al 17%", "motion": "bends AlO₄ groups"}, {"frequency_cm-1": 609, "symmetry": "A1u", "relative_intensity": null, "raman_active": false, "kinetic_energy": "O 82%", "motion": "bends AlO₄ groups"}, {"frequency_cm-1": 659, "symmetry": "T1u", "relative_intensity": 100, "raman_active": false, "kinetic_energy": "O 62%, Al 38%", "motion": "stretches Al–O antisymmetrically"}, {"frequency_cm-1": 669, "symmetry": "T2u", "relative_intensity": null, "raman_active": false, "kinetic_energy": "O 66%, Al 34%", "motion": "stretches Al–O antisymmetrically"}, {"frequency_cm-1": 671, "symmetry": "T1g", "relative_intensity": null, "raman_active": false, "kinetic_energy": "O 65%, Al 35%", "motion": "stretches Al–O antisymmetrically"}, {"frequency_cm-1": 684, "symmetry": "T2g", "relative_intensity": null, "raman_active": true, "kinetic_energy": "O 65%, Al 35%", "motion": "stretches Al–O antisymmetrically"}, {"frequency_cm-1": 686, "symmetry": "T1u", "relative_intensity": 52, "raman_active": false, "kinetic_energy": "O 65%, Al 35%", "motion": "stretches Al–O antisymmetrically"}, {"frequency_cm-1": 709, "symmetry": "Eg", "relative_intensity": null, "raman_active": true, "kinetic_energy": "O 100%", "motion": "stretches Al–O symmetrically"}, {"frequency_cm-1": 713, "symmetry": "T2g", "relative_intensity": null, "raman_active": true, "kinetic_energy": "O 62%, Al 38%", "motion": "stretches Al–O antisymmetrically"}, {"frequency_cm-1": 717, "symmetry": "T2u", "relative_intensity": null, "raman_active": false, "kinetic_energy": "O 64%, Al 32%", "motion": "stretches Al–O antisymmetrically"}, {"frequency_cm-1": 719, "symmetry": "A2u", "relative_intensity": null, "raman_active": false, "kinetic_energy": "O 99%", "motion": "stretches Al–O symmetrically"}, {"frequency_cm-1": 719, "symmetry": "T1g", "relative_intensity": null, "raman_active": false, "kinetic_energy": "O 94%", "motion": "stretches Al–O"}, {"frequency_cm-1": 730, "symmetry": "Eu", "relative_intensity": null, "raman_active": false, "kinetic_energy": "O 55%, Al 44%", "motion": "stretches Al–O antisymmetrically"}, {"frequency_cm-1": 736, "symmetry": "Eu", "relative_intensity": null, "raman_active": false, "kinetic_energy": "O 91%", "motion": "stretches Al–O"}, {"frequency_cm-1": 740, "symmetry": "T2u", "relative_intensity": null, "raman_active": false, "kinetic_energy": "O 89%", "motion": "stretches Al–O"}, {"frequency_cm-1": 746, "symmetry": "T1u", "relative_intensity": 48, "raman_active": false, "kinetic_energy": "O 57%, Al 43%", "motion": "stretches Al–O antisymmetrically"}, {"frequency_cm-1": 752, "symmetry": "Eg", "relative_intensity": null, "raman_active": true, "kinetic_energy": "O 56%, Al 44%", "motion": "stretches Al–O antisymmetrically"}, {"frequency_cm-1": 757, "symmetry": "A1g", "relative_intensity": null, "raman_active": true, "kinetic_energy": "O 100%", "motion": "stretches Al–O symmetrically"}, {"frequency_cm-1": 760, "symmetry": "T1g", "relative_intensity": null, "raman_active": false, "kinetic_energy": "O 77%, Al 22%", "motion": "stretches Al–O antisymmetrically"}, {"frequency_cm-1": 817, "symmetry": "A2g", "relative_intensity": null, "raman_active": false, "kinetic_energy": "O 67%, Al 33%", "motion": "stretches Al–O antisymmetrically"}, {"frequency_cm-1": 818, "symmetry": "A1u", "relative_intensity": null, "raman_active": false, "kinetic_energy": "O 55%, Al 43%", "motion": "stretches Al–O antisymmetrically"}, {"frequency_cm-1": 832, "symmetry": "T2g", "relative_intensity": null, "raman_active": true, "kinetic_energy": "O 65%, Al 34%", "motion": "stretches Al–O antisymmetrically"}]}, "ground_state": {"method": "r²SCAN", "program": "dft", "energy_above_hull_meV_per_atom": 0, "magnetic_order": "none"}, "notes_on_the_results": {"notes": ["The second strongest line, at 352 cm⁻¹, is 93% as strong as the strongest, so a small error could make them change places.", "The Born charges, as means over directions and each element's atoms, are 3.72 for Y, 3.68 for Sc, 2.80 for Al and −2.24 for O. A flat surface's strongest phonon polariton, at which the permittivity is −1, lies at 798 cm⁻¹, and most of its motion is that of lines of higher frequency than the one at 659 cm⁻¹."]}, "run_times": {"this_property": ["r²SCAN DFPT Γ-point phonons, permittivity and Born charges with their ground state (80 atoms, 3×3×3 k-mesh, further k-points of its own for the field's response): 4.4 min on 16 vCPUs (AMD EPYC)."]}}